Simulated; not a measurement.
{"step": "CH3OH* → CH3O* + H*", "covered_by": "cymene*, 1 in the cell, or 0.6 a nm²", "abbreviations": {"cymene": "p-cymene, C10H14"}, "face": "Ru(0001)", "about": "Part of a network of reactions for the thermal atomic layer deposition of Ru on itself. The slab was cut from the crystal at rev-vdW-DF2's lattice (a = 2.711, c = 4.276 Å), and is 6.4 Å thick, with its lowest 50% of atoms held. In rev-vdW-DF2's tests of this slab with Cl, CO and an adatom, a finer k-mesh than the energies' moved an energy of adsorption by up to 0.01 eV (0.5%), a wider cell (where the site was the same) by 0.01 eV (0.6%), and more held layers by 0.07 eV (3.3%), where the percentages are of those energies' mean size.", "method": "Plane-wave PAW DFT in our DFT code. rev-vdW-DF2 made the structures and vibrations, from starts that learned potentials proposed, and r²SCAN+rVV10, optB88-vdW and RPBE are single points on those structures. optB88-vdW is close kin to rev-vdW-DF2, so their agreement shows little. RPBE has no dispersion, so it binds large fragments too weakly, to the slab and to each other. A star marks what is adsorbed. Energies are electronic, with no zero-point energy unless they say so. PET-MAD ran with D3 dispersion. The slab is Ru100, with its lowest 50 atoms held, in a cell of 1.59 nm² by 25 Å, with a dipole correction. Its k-mesh is 2×2 shifted for structures and 3×3 shifted for energies, which are extrapolated from a Gaussian smearing of 0.2 eV. Each energy had a search for lower electronic states. rev-vdW-DF2's also tested for a magnet, and the other methods have spin only where it found one. In a bond or a structure the slab's atoms are marked (s) and the layer's (l), and z is from the slab's highest atom under the layer alone. Atoms count as bonded within 1.22 times the sum of their covalent radii plus 0.1 Å, and hollows of different stacking aren't told apart. Wavenumbers are with the slab held still, so by the reduced mass the stretch of a bond to one of its atoms is too low, by up to about half where that atom is much the lighter. The layer is held still too, so the stretch of a heavy atom's bond to one of its light atoms can be several times too low. The layer's copies are spectators, and whatever the equation names is added to them. Every structure has that same count, which stay whole on the slab but are arranged anew, and its energy is taken against the layer alone, as its own search arranged it, which needn't be the lowest way. What is added can squeeze the spectators into the rest of a small cell, which can cost more than on a wide face at this coverage. Only a metal atom that is added, bare or in a complex, may bond to spectators, and not if one of its ligands is their like. Any other bond to one counts as another species, and so as another step. Whether such a layer would form, or last at a process's temperature, isn't tested here. Each reactant and product is at its lowest found, in a cell of its own with the whole layer.", "the_layer_alone_in_rev-vdW-DF2": {"copies_by_their_bonds": {"C to 1 Ru (×5); H to 1 Ru": 1}}, "search": "The learned potential PET-MAD began 18 scans and 40 guesses with the bonds half made, tried tops in 64 further arrangements of the spectators, and refined the lowest. DFT tried 3 of its lowest paths, and a lower one may exist. Moves between sites, of the spectators too, are taken to be faster than the step.", "known_errors": ["Against 15 barriers of small molecules on Ru, Rh, Ir and NiAl, derived from measurements (three are those of functionals that match molecular beams, one of them RPBE), the mean absolute error was 0.41 eV (46% of the mean size) in rev-vdW-DF2, 0.50 (55%) in r²SCAN+rVV10, 0.35 (39%) in optB88-vdW and 0.16 (18%) in RPBE. On average rev-vdW-DF2 put the 7 from the gas 0.56 eV (77%) too low, the 5 splittings on the surface 0.29 eV (31%) too low and the 3 recombinations 0.28 eV (22%) too high. In rev-vdW-DF2, 29 differences between them of over 0.2 eV (0.87 on average) were 58% off, and 86% had the right sign. So rev-vdW-DF2 missed our pass mark (0.2 eV and 25%, with differences under 50% off and 85% right in sign). RPBE met it. Trends between faces are barely tested. No measured case had a halogen, a precursor or a large ligand, or was on Mo or a silicide.", "That check is of clean faces. Among spectators only two values were checked, water's binding among O on Ru and CO's barrier to burning among O on Rh (with 0.44 of a layer, against the measured 0.5), and the mean absolute error was 0.18 eV (20% of the mean size) in rev-vdW-DF2, 0.33 (37%) in r²SCAN+rVV10, 0.18 (21%) in optB88-vdW and 0.27 (30%) in RPBE. These are too few for a pass.", "A lower arrangement may exist. A fragment that is no step's reactant has seldom had such a start.", "Of 161 random states and tops on covered faces, a search twice as long from another seed found one lower by over 0.1 eV for 29 (18%), by 1.12 eV at most, and only a higher one for 25. It found one for 1 of the 2 that had none.", "In 14 random cases with no spin in the narrower cells, VASP's r²SCAN+rVV10 gave the saddles' heights over their two ends within 0.008 eV of this program's on average (1.0% of their mean size), and 0.04 eV at worst."], "outcome": "The top is a saddle that was converged on DFT's forces, with a negative curvature along its mode. DFT relaxations from its two sides gave the structures before and after it. Those could stop at 0.05 eV/Å, so either may be a shelf and no true minimum.", "top_above_the_reactants_eV": {"covered": {"rev-vdW-DF2": 0.67, "r²SCAN+rVV10": 0.73, "optB88-vdW": 0.71, "RPBE": 0.76, "range": "0.09 eV, 13% of their mean size (0.06 eV without RPBE)"}, "clean": {"rev-vdW-DF2": 0.74, "r²SCAN+rVV10": 0.8, "optB88-vdW": 0.78, "RPBE": 0.84}}, "top_above_the_free_molecule_eV": {"covered": {"rev-vdW-DF2": -0.01, "r²SCAN+rVV10": -0.11, "optB88-vdW": -0.01, "RPBE": 0.76, "range": "0.87 eV, 391% of their mean size (0.10 eV without RPBE)", "signs": "differ, but only by RPBE's"}, "clean": {"rev-vdW-DF2": -0.02, "r²SCAN+rVV10": -0.11, "optB88-vdW": 0.0, "RPBE": 0.72}}, "top_above_the_products_eV": {"covered": {"rev-vdW-DF2": 1.3, "r²SCAN+rVV10": 1.43, "optB88-vdW": 1.29, "RPBE": 1.17, "range": "0.26 eV, 20% of their mean size (0.14 eV without RPBE)"}, "clean": {"rev-vdW-DF2": 1.43, "r²SCAN+rVV10": 1.57, "optB88-vdW": 1.43, "RPBE": 1.3}}, "reaction_energy_eV": {"covered": {"rev-vdW-DF2": -0.63, "r²SCAN+rVV10": -0.7, "optB88-vdW": -0.58, "RPBE": -0.41, "range": "0.29 eV, 50% of their mean size (0.12 eV without RPBE)", "signs": "agree"}, "clean": {"rev-vdW-DF2": -0.69, "r²SCAN+rVV10": -0.77, "optB88-vdW": -0.65, "RPBE": -0.46}}, "rise_of_the_top_from_the_clean_face_eV": {"rev-vdW-DF2": 0.01, "r²SCAN+rVV10": 0.0, "optB88-vdW": -0.01, "RPBE": 0.04, "range": "0.05 eV, of values near zero (0.02 eV without RPBE)", "signs": "too near zero to tell"}, "rates": {"about": "By transition-state theory, at kT/h over the highest in free energy of the top and the two sides, with no tunnelling, diffusion or count of equivalent paths. Where two fragments meet, a constant is per site, and is to be multiplied by both coverages. The adsorbate's atoms vibrate harmonically on a rigid slab, with imaginary modes and those under 50 cm⁻¹ raised to that, which understates the entropy of what is loosely bound. They leave out the layer's own vibrations and the entropy of its arrangements.", "°C": [200, 300, 400], "forward": {"rev-vdW-DF2_zero_point_change_to_the_top_eV": -0.24, "rev-vdW-DF2_prefactor_over_the_top_at_300_°C_per_s": "4.8e+12", "log10_rate_constant_per_s": {"rev-vdW-DF2": [8.0, 8.9, 9.5], "r²SCAN+rVV10": [7.4, 8.4, 9.1], "optB88-vdW": [7.6, 8.5, 9.2], "RPBE": [7.1, 8.1, 8.8], "range": [0.9, 0.8, 0.7], "range_without_RPBE": [0.6, 0.5, 0.4]}}, "backward": {"rev-vdW-DF2_zero_point_change_to_the_top_eV": -0.1, "rev-vdW-DF2_prefactor_over_the_top_at_300_°C_per_s": "2.5e+13", "log10_rate_constant_per_s": {"rev-vdW-DF2": [0.5, 2.8, 4.5], "r²SCAN+rVV10": [-0.8, 1.7, 3.5], "optB88-vdW": [0.6, 2.9, 4.5], "RPBE": [1.9, 4.0, 5.4], "range": [2.7, 2.3, 1.9], "range_without_RPBE": [1.4, 1.2, 1.0]}}, "from_the_gas": {"about": "Of an ideal gas that is trapped at every collision, and then either leaves or takes this step, on 15 sites a nm². It assumes a free way to where the path begins, which may be a ready hole in the layer, so the real chance may be orders of magnitude lower.", "collisions_per_site_and_s_at_10_Pa": [14000.0, 13000.0, 12000.0], "log10_chance_per_collision_if_the_way_in_is_free": {"rev-vdW-DF2": [-1.6, -1.8, -1.9], "r²SCAN+rVV10": [-0.7, -1.0, -1.2], "optB88-vdW": [-1.6, -1.8, -1.9], "RPBE": [-9.8, -8.6, -7.7], "range": [9.1, 7.6, 6.5], "range_without_RPBE": [0.9, 0.8, 0.7]}}}, "in_rev-vdW-DF2": {"apart": {"CH3OH*": "O to 1 Ru", "CH3O*": "O to 3 Ru", "H*": "H to 3 Ru"}, "along_the_path": {"before": {"eV_against_the_top_on_the_structures_mesh": -0.66, "parting_O5–H6_Å": 0.98, "bonded": "O to 1 Ru"}, "top": {"eV_against_the_top_on_the_structures_mesh": 0.0, "parting_O5–H6_Å": 1.42, "bonded": "O to 1 Ru; H to 1 Ru"}, "after": {"eV_against_the_top_on_the_structures_mesh": -0.85, "parting_O5–H6_Å": 3.29, "bonded": "O to 1 Ru; H to 3 Ru"}}, "at_the_top": {"bonds_to_the_slab_Å": {"O5–Ru(s)": [2.12], "H6–Ru(s)": [1.96]}, "own_bonds_Å": {"C1–H2": 1.11, "C1–H3": 1.1, "C1–H4": 1.1, "C1–O5": 1.42}, "bader_charge_e": -0.38, "bader_charges_e": {"C1": 0.48, "H2": -0.01, "H3": 0.01, "H4": 0.01, "O5": -0.97, "H6": 0.1}, "work_function_eV": {"the_layer_alone": 4.25, "with_it": 4.16}, "wavenumbers_cm-1": "1161i 67 88 158 192 221 354 584 828 979 1109 1117 1389 1409 1415 2803 2914 2959", "to_the_nearest_spectators_Å": ["O5–H(l) 2.96"], "structure_Å": "C1 0.00 0.00 2.90; H2 0.99 -0.31 2.49; H3 -0.15 -0.51 3.87; H4 0.02 1.09 3.05; O5 -1.07 -0.35 2.03; H6 -0.83 -1.52 1.27; Ru(s) -0.95 0.13 -0.03; Ru(s) 0.42 -2.27 -0.04; H(l) -3.78 0.68 2.57"}}, "notes": ["Some of the clean face's values are from a cell of another width."], "doubts": ["The barrier to getting through the layer from the gas has no estimate here, and may be what limits this step."], "run_times": ["a search for a fragment's layers with the learned potential PET-MAD (244 atoms): 3,726 s on 16 vCPUs (AMD EPYC).", "anneals by molecular dynamics, and relaxations with a learned potential, and not DFT (124 atoms): 136 s on one shared H100.", "relaxations with a learned potential, and not DFT (124 atoms): 2 s on one shared H100.", "rev-vdW-DF2 relaxation of a slab in our DFT code, 5 runs (124 atoms): 252 to 509 s each on 16 vCPUs (AMD EPYC).", "a run of our DFT code that needed more memory (124 atoms): 637 s on 16 vCPUs (AMD EPYC).", "rev-vdW-DF2 single point on a slab in our DFT code, with a search for lower electronic states (124 atoms): 344 s on 32 vCPUs (AMD EPYC).", "a search for a fragment's poses with the learned potential PET-MAD (106 atoms): 218 s on 16 vCPUs (AMD EPYC).", "a search for a step's saddles with the learned potential PET-MAD, 2 runs (106 to 130 atoms): 910 to 2,363 s each on 16 vCPUs (Intel Xeon).", "a search for a fragment's poses among spectators with the learned potential PET-MAD (130 atoms): 770 s on 16 vCPUs (Intel Xeon).", "rev-vdW-DF2 search for a saddle and its ends in our DFT code, with the learned potential PET-MAD choosing the steps (130 atoms): 1,963 s on 16 vCPUs (AMD EPYC).", "r²SCAN+rVV10 single point on a slab in our DFT code, with a search for lower electronic states, 2 runs (124 to 130 atoms): 345 to 465 s each on 16 vCPUs (AMD EPYC).", "optB88-vdW single point on a slab in our DFT code, with a search for lower electronic states, 2 runs (124 to 130 atoms): 95 to 146 s each on 16 vCPUs (AMD EPYC).", "RPBE single point on a slab in our DFT code, with a search for lower electronic states, 2 runs (124 to 130 atoms): 77 to 136 s each on 16 vCPUs (AMD EPYC, Intel Xeon).", "rev-vdW-DF2 single point on a slab in our DFT code, with a search for lower electronic states, 2 runs (124 to 130 atoms): 85 to 798 s each on 16 vCPUs (AMD EPYC).", "rev-vdW-DF2 force constants of an adsorbate by finite differences in our DFT code (130 atoms): 1,152 s on 16 vCPUs (AMD EPYC)."]}